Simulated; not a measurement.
{"formula": "CoPt2Cu", "space_group": "Cmmm", "property": "magnetic ground state among collinear orders", "method": {"name": "r²SCAN", "program": "dft", "known_error": "On metals of V to Ni other than oxides and halides in our tests, it told rightly whether a magnet has a net moment or is an antiferromagnet in 82 of 96, made strong magnets' net moments 14% too large on average, and gave moments to 13 of 22 that have no magnetic order. Its competing phases and elements may have used any of our builds. Put on one zero, their energies agreed within 0.13 meV per atom in nine of ten, but about one magnetic run in fifty ended in another state."}, "notes": ["The moments are spins alone, and a site's is that within a sphere whose radius is about 0.4 of its atom's shortest bond.", "The values with spin–orbit coupling rest on a further run, with no atom moved and the spins started along c. All the others leave it out.", "r²SCAN puts the magnetic metals Cr, Fe and Co too low in energy beside many of their compounds, so one that has been made can seem unstable, most of all where that element is among its competing phases.", "Plain r²SCAN's moments in the antiferromagnetic metals that we tested were about right where the measured ones are large, but 1 to 2 μB too high where those are about 2 μB or less. Plain r²SCAN also gives moments, small or large, to many metals that have no magnetic order."], "caution": "Some of these results are doubtful; see the notes after them.", "values": {"magnetic_order": "antiferromagnetic", "kind_of_order_is_decided_in_this_method": true, "net_moment_μB_per_formula_unit": 0.0, "site_moments_μB": {"Co": [2.23, -2.23]}, "with_spin_orbit": {"sizes_of_spin_moments_μB": {"Co": 2.22}}, "without_it_on_the_same_k_points": {"sizes_of_spin_moments_μB": {"Co": 2.23}}, "list_of_orders": [{"order": "the ground state's order (spins opposed in none of the Co–Co pairs at 2.72 Å and all at 4.53 Å)", "energy_meV_per_magnetic_atom": -16.8}, {"order": "parallel spins", "energy_meV_per_magnetic_atom": 0}, {"order": "spins opposed in all of the Co–Co pairs at 2.72 Å and all at 4.53 Å", "energy_meV_per_magnetic_atom": 33}, {"order": "spins opposed in none of the Co–Co pairs at 2.72 Å and half at 4.53 Å", "energy_meV_per_magnetic_atom": 42}]}, "structure": {"cell": {"a": 5.46, "b": 7.239, "c": 2.728}, "sites": [["Co", "2a", 0, 0, 0], ["Pt", "4f", 0.25, 0.25, 0.5], ["Cu", "2b", 0.5, 0, 0]], "relaxed_in": "r²SCAN", "starting_structure": "a calculated one from the Alexandria database"}, "ground_state": {"method": "r²SCAN", "program": "dft", "energy_above_hull_meV_per_atom": 32}, "notes_on_the_results": {"notes": ["By their coarse meshes of k-points, the list's energies can be several meV off.", "The crystal lies 32 meV per atom above another structure of this formula, one from Alexandria in space group P4/mmm.", "Spins are parallel out to 2.73 Å, and opposed in all of the Co–Co pairs at 4.53 Å and in all at 5.29 Å. The spins form alternating (010) layers, 3.6 Å apart.", "This is the lowest state found from ten collinear starts. The list's distances and energies, per Co, are from rougher runs with fewer k-points, on the structure relaxed from parallel spins. With the two compared states relaxed and with the full k-points, this state lies 30 meV per Co below parallel spins. The list leaves out further states, from +67 up."]}}